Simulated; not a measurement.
{"formula": "InSb2O4Cl", "space_group": "P4/mmm", "property": "effective masses", "method": {"name": "r²SCAN without spin–orbit coupling or phonons, as the bare bands' conductivity masses, averaged over each edge's carriers at 300 K", "program": "The DFT code and BoltzTraP2 26.3.1", "known_error": "In our tests against HSE06 with spin–orbit coupling, r²SCAN's mean masses were 8% off for the electrons of 12 semiconductors and 13% off for the holes of nine, which were mostly too light."}, "notes": ["A carrier's mass is the harmonic mean over directions.", "The distance to the next band is the least at one k-point, among the states within 0.1 eV of the edge.", "Spin–orbit coupling on its heavy atoms can change the masses markedly.", "The remaining notes are on the crystal's structure and ground state.", "The gap of an oxide of Zn, Cd, In or tetravalent Sn in r²SCAN is often half the real one."], "values": {"electron_mass_mₑ": 0.29, "electron_masses_by_direction_mₑ": {"in the ab plane": 0.26, "along c": 0.38}, "electron_density_of_states_mass_mₑ": 0.29, "effective_density_of_conduction_states_at_300_K_per_cm3": 3.9e+18, "conduction_bottom_at": "Γ", "distance_to_the_next_conduction_band_eV": 1.69, "hole_mass_mₑ": 0.8, "hole_masses_by_direction_mₑ": {"in the ab plane": 0.7, "along c": 1.1}, "hole_density_of_states_mass_mₑ": 1.4, "effective_density_of_valence_states_at_300_K_per_cm3": 4e+19, "valence_top_at": "R", "distance_to_the_next_valence_band_eV": 1.17}, "structure": {"cell": {"a": 3.721, "c": 8.759}, "sites": [["In", "1a", 0, 0, 0], ["Sb", "2h", 0.5, 0.5, 0.2749], ["O", "4i", 0, 0.5, 0.1529], ["Cl", "1b", 0, 0, 0.5]], "relaxed_in": "r²SCAN", "starting_structure": "a calculated one, made by putting other elements into a structure from the Materials Project or the Crystallography Open Database and relaxing it with the learned potential PET-OMat"}, "ground_state": {"method": "r²SCAN", "program": "dft", "energy_above_hull_meV_per_atom": 16, "magnetic_order": "none"}, "run_times": {"this_property": ["r²SCAN single point with band energies, 4 runs (8 atoms, 72 k-points): from 13 s (bands at 56 k-points) to 20 s (bands at 214 k-points) on 4 vCPUs (Intel Xeon), summing to 61 s.", "r²SCAN single point with band energies, 2 runs (8 atoms, 72 k-points, bands at 320 k-points): 7 to 13 s each on 16 vCPUs (Intel Xeon).", "BoltzTraP2, band interpolation and Boltzmann transport (8 atoms, 2 bands, 450 irreducible k-points): 14 s on 4 vCPUs (AMD EPYC).", "Together these used 10 vCPU-minutes."]}}